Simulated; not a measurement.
{"formula": "Sr2Ir3AuGa4", "space_group": "P-4m2", "property": "electric field gradients and quadrupole couplings", "method": {"name": "r²SCAN", "program": "dft", "known_error": "These runs use's own PAW data, which differ from the ground state's."}, "notes": ["The gradients are for atoms at rest. Vzz is the tensor's principal value of largest size. A coupling is the size of eQVzz/h, for the isotope's tabulated quadrupole moment Q (Stone, IAEA, INDC(NDS)-0833, 2021). A site's number counts its element's sites in the structure's order.", "Spin–orbit coupling is left out, which can move the gradients at and beside Ir and Au. In our tests it moved some heavy elements' by next to nothing, and Bi's in Bi₂Se₃ by over half."], "caution": "Some of these results are doubtful; see the notes after them.", "values": {"sites": {"Sr": {"Vzz_1e21_V_per_m2": 2.34, "asymmetry": 0.68, "isotope": "87Sr", "quadrupole_coupling_size_MHz": 17.2, "highest_NQR_line_MHz": 2.76}, "Ir1": {"Vzz_1e21_V_per_m2": 2.2, "asymmetry": 0.0, "isotope": "191Ir", "quadrupole_coupling_size_MHz": 43.3, "highest_NQR_line_MHz": 21.7}, "Ir2": {"Vzz_1e21_V_per_m2": -12.8, "asymmetry": 0.0, "isotope": "191Ir", "quadrupole_coupling_size_MHz": 252, "highest_NQR_line_MHz": 126}, "Au": {"Vzz_1e21_V_per_m2": 25.1, "asymmetry": 0.0, "Vzz_axis": "along c", "isotope": "197Au", "quadrupole_coupling_size_MHz": 331, "highest_NQR_line_MHz": 166}, "Ga1": {"Vzz_1e21_V_per_m2": -0.18, "asymmetry": 0.0, "isotope": "69Ga", "quadrupole_coupling_size_MHz": 0.733, "highest_NQR_line_MHz": 0.366}, "Ga2": {"Vzz_1e21_V_per_m2": -0.67, "asymmetry": 0.0, "isotope": "69Ga", "quadrupole_coupling_size_MHz": 2.78, "highest_NQR_line_MHz": 1.39}, "Ga3": {"Vzz_1e21_V_per_m2": 6.24, "asymmetry": 0.89, "isotope": "69Ga", "quadrupole_coupling_size_MHz": 25.8, "highest_NQR_line_MHz": 14.5}}}, "structure": {"cell": {"a": 4.312, "c": 10.447}, "sites": [["Sr", "2g", 0, 0.5, 0.2525], ["Ir", "1a", 0, 0, 0], ["Ir", "2g", 0, 0.5, 0.6267], ["Au", "1b", 0.5, 0.5, 0], ["Ga", "1c", 0.5, 0.5, 0.5], ["Ga", "1d", 0, 0, 0.5], ["Ga", "2g", 0, 0.5, 0.8664]], "relaxed_in": "r²SCAN", "starting_structure": "a calculated one from the Alexandria database"}, "ground_state": {"method": "r²SCAN", "program": "dft", "energy_above_hull_meV_per_atom": 70, "magnetic_order": "none"}, "notes_on_the_results": {"notes": ["By Löwdin's projections in the DFT code, Au's d orbitals hold 9.55 electrons, and dxy + dx²−y² − (dxz + dyz)/2 − dz² is −0.03, with z along the axis of Vzz. These counts move charge from anions to cations, so they compare only between sites with like neighbours, and to about 0.03 electron. A positive imbalance makes Vzz more positive, but uneven p orbitals, which aren't counted, often outweigh it.", "The gradient at Au is less sure than the known error says. Those of linear gold(I) were 11 to 38% too small, and those of square-planar gold(III) up to 1.9 mm/s off, most of all where the measured one is near zero.", "The gradient at Ir1 and Ir2 is less sure than the known error says.", "At Sr, Ir1, Ir2, Ga1, Ga2 and Ga3, a coarser mesh of k-points may change the gradient by up to a quarter, or by 0.04 × 10²¹ V/m² where it is small.", "Where the asymmetry is near 1, Vzz's sign and axis say little."]}, "run_times": {"this_property": ["r²SCAN single point with electric field gradients (10 atoms, 2,000 k-points): 1.7 min on 4 vCPUs (Intel Xeon).", "r²SCAN single point with electric field gradients on a coarser k-mesh as a check (10 atoms, 968 k-points): 45 s on 4 vCPUs (Intel Xeon).", "r²SCAN single point (10 atoms, 432 k-points): 49 s on 4 vCPUs (AMD EPYC).", "Together these used 13 vCPU-minutes."]}}